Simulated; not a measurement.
{"formula": "LaBr3", "space_group": "P6_3/m", "property": "relaxed structure and ground state", "method": {"name": "r²SCAN", "program": "ABINIT 10.8.3", "in_general": "The crystal is relaxed with density functional theory in ABINIT, a plane-wave PAW code, using r²SCAN, a meta-GGA functional, with spin. DFT starts from a learned potential's guess (PET-MAD or PET-OMat) where that lies near the starting structure, and from the starting structure too where the guess goes far. A few collinear magnetic orders are tried wherever a moment survives, and the relaxation keeps the starting symmetry unless such an order lowers it. All this is at 0 K, for perfectly ordered crystals, without zero-point energy, spin–orbit coupling, a Hubbard U or long-range dispersion forces. ABINIT's PAW files are the JTH set, which was made with PBE."}, "structure": {"cell": {"a": 8.08, "c": 4.512}, "sites": [["La", "2c", "1/3", "2/3", 0.25], ["Br", "6h", 0.3877, 0.0871, 0.25]], "relaxed_in": "r²SCAN", "starting_structure": "a measured one from the Crystallography Open Database", "before_relaxation": {"space_group": "P6_3/m", "cell": {"a": 7.965, "c": 4.512}, "sites": [["La", "2c", "1/3", "2/3", 0.25], ["Br", "6h", 0.3851, 0.0863, 0.25]]}}, "values": {"volume_Å3_per_atom": 31.89, "density_g_per_cm3": 4.93, "formation_energy_eV_per_atom": -2.299, "band_gap_eV": 3.65, "least_direct_gap_eV": 3.65, "magnetic_order": "none"}, "measured": ["Measured at an unlisted temperature: a = 7.965 Å and c = 4.512 Å (Krämer et al., Zeitschrift für anorganische und allgemeine Chemie 575, 61, 1989; COD 1540318). The relaxed volume is 2.9% larger. In the measured cell, the relaxed fractional coordinates put every atom within 0.02 Å of its measured place."], "notes_on_the_results": {"notes": ["Relaxed LaBr₃: space group P6_3/m, 8 atoms in the primitive cell, 31.89 Å³ per atom, 4.93 g/cm³", "Neighbours: La has 9 Br (6 at 3.11 and 3 at 3.20 Å) [LaBr₉ tricapped trigonal prism]. Br has 3 La (2 at 3.11 and 1 at 3.20 Å).", "Formation energy: −2.299 eV per atom, from double hcp La (space group P6_3/mmc) and solid Br₂ (space group Cmce).", "Magnetism: no moments survive from a start with parallel spins.", "Band gap (r²SCAN): 3.65 eV, direct, at Γ. The conduction bands are as low at a point near k = (0, 0, 0.33), to within 0.01 eV. Here k is in the reciprocal axes of the conventional cell."]}, "run_times": {"this_calculation": ["ABINIT, r²SCAN single point, 2 runs (8 atoms): 2.1 min (112 k-points) and 2.2 min (36 k-points, spin-polarised, light settings) on 16 vCPUs (AMD EPYC).", "The learned potential PET-OMat, finite-difference Hessian to precondition DFT's relaxation (8 atoms): 9 s on 4 vCPUs (AMD EPYC).", "ABINIT, r²SCAN relaxation (8 atoms, 36 k-points, 3 steps): 6.5 min on 16 vCPUs (AMD EPYC).", "ABINIT, r²SCAN single point with band energies (8 atoms, 45 k-points, bands at 74 k-points): 3.9 min on 16 vCPUs (AMD EPYC).", "Together these used 3.9 vCPU-hours."]}}